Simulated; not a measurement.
{"formula": "Ta3Mo", "space_group": "P4/nmm", "property": "optical response and colour of a metal", "method": {"name": "r²SCAN", "program": "dft", "known_error": "In our tests on 21 metals, its reflectance near 633 nm missed the measured one by 4 percentage points in the median, but by 19 to 28 in copper, TiN and AuAl₂, and in an earlier test by 38 in VN."}, "notes": ["The spectrum is that of independent particles, without local fields or spin–orbit coupling. The free electrons' damping isn't calculated, but taken as 0.1 eV. The transitions between bands are smeared by 0.1 eV, and their lifetimes, which would smooth peaks and dips, are left out.", "A reflectance is a flat surface's at normal incidence, and the colour is that of its mirror reflection in daylight. They and ε are means over polarisations. The film is free-standing and has that mean ε, and the sunlight is AM1.5G. The sphere is far smaller than the wavelength, and a value for a range is a mean over photon energy.", "The lowest plasmon is taken as the first energy at which ε₁ rises through zero with an ε₂ under 2, or under 5 if that zero is sharp. The strongest peak of energy loss can lie far higher. Over 8 eV ε₁ often grazes zero, so the plasmon can be many eV wide, and another zero could have counted. Its energy hasn't been tested against measurement."], "structure": {"origin_choice": 2, "cell": {"a": 3.247, "c": 13.154}, "sites": [["Ta", "2c", 0.25, 0.25, 0.063], ["Ta", "2c", 0.25, 0.25, 0.5673], ["Ta", "2c", 0.25, 0.25, 0.8053], ["Mo", "2c", 0.25, 0.25, 0.3144]], "relaxed_in": "r²SCAN", "starting_structure": "a calculated one from the Alexandria database"}, "values": {"unscreened_plasma_energy_of_free_electrons_eV": 6.96, "least_unscreened_plasma_energy_over_polarisations_eV": 5.59, "polarisation_of_plasmon_and_onset": "across c", "lowest_plasmon_eV": 14.45, "interband_onset_eV": null, "reflectance_percent": {"450 nm": 51, "550 nm": 52, "633 nm": 51, "650 nm": 51}, "permittivity_at_633_nm": {"ε1": 1.5, "ε2": 19}, "interband_ε2": {"0.5 eV": 72, "0.75 eV": 32, "1 eV": 24, "1.25 eV": 13, "1.5 eV": 13, "2 eV": 18, "3 eV": 18, "5 eV": 16}, "colour_CIELAB": {"L*": 77, "a*": 0, "b*": 1, "C*": 1}, "sunlight_absorbed_by_an_opaque_piece_percent": 35, "daylight_through_a_10_nm_film_percent": 23, "width_of_hyperbolic_range_eV": 0.0, "absorption_of_a_small_sphere_in_water_um2_per_um3": {"400 to 700 nm": 13, "700 to 1350 nm": 5.8}, "mean_interband_ε2_from_800_to_2500_nm": 26}, "ground_state": {"method": "r²SCAN", "program": "dft", "energy_above_hull_meV_per_atom": 15, "magnetic_order": "none"}, "notes_on_the_results": {"notes": ["The free electrons' plasma energy is 6.96 eV (7.5 across c and 5.6 along c). The plasmon is given for light polarised across c, where the crystal conducts best. That polarisation's ε₁ first rises through zero at 1.78 eV, but with an ε₂ of 17 that is too damped to count as a plasmon. The lowest zero that is sharp, or has little loss, is the plasmon at 14.45 eV.", "Up to 8 eV, the mean ε₂ of the transitions between bands has a local peak of 19 at 2.2 eV. For light polarised across c, the ε₂ of the transitions between bands is already over 1 at 0.3 eV, the lowest energy that is looked at, so no onset is given. A clear window, in which it stays under 1 just above the plasmon, is looked for only where the plasmon lies under 5 eV.", "The absorption of a small sphere of it in water has no strong, clear peak between 0.5 and 5 eV, but rises to 32 μm² per μm³ by 5 eV. The sphere's plasmon needs ε₁ near −3.5 and a small ε₂.", "From 4.09 eV to 4.76 eV, ε₁ is negative for one polarisation and positive for another, and that is the widest of several such stretches. But to count as hyperbolic it has to be larger in size than ε₂ in both, and no such range is 0.05 eV wide. Within that stretch it comes nearest at 4.46 eV, where ε is −0.77 + 15i across c and 0.85 + 17i along c.", "The remaining notes are on the crystal's structure and ground state.", "Another structure of this formula, one from Alexandria in space group Immm, lies 8 meV per atom below the crystal."]}, "run_times": {"this_property": ["r²SCAN single point with independent-particle optics (8 atoms, 484 k-points, 242-point k-mesh for the optics, 138 bands, k·p interpolation between the k-points): 77 s on 4 vCPUs (Intel Xeon)."]}}